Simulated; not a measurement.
{"formula": "BaSrTaN3", "space_group": "C2/c", "property": "infrared spectrum", "method": {"name": "r²SCAN, from the harmonic vibrations at Γ and the Born charges", "program": "dft", "known_error": "In our tests of r²SCAN on 200 measured infrared and Raman lines of 41 crystals, half of the frequencies were within 1.6% and nine in ten within 7%, soft ones worst, but no intensity was compared with a measurement."}, "notes": ["By symmetry, the optical modes are 7Ag + 11Bg, seen in Raman spectra alone; and 6Au + 9Bu, seen in infrared spectra alone.", "Only a few kinds of bond are examined in naming a mode's motion, so it may also stretch others.", "The lines are at their harmonic, transverse frequencies, and a negative one is imaginary. Stability away from Γ wasn't calculated. Intensities are areas, averaged over directions and for a mole of the formula as it's written. A relative one has the largest as 100, and is null where symmetry forbids the line. Brackets give the direction of the field that is absorbed. Only the main shares of the kinetic energy are given.", "The values leave out spin–orbit coupling.", "The remaining notes are on the crystal's structure and ground state.", "The gap in r²SCAN is typically 20 to 30% too narrow, by our tests."], "caution": "Some of these results are doubtful; see the notes after them.", "structure": {"cell": {"a": 6.156, "b": 12.045, "c": 5.786, "beta": 101.03}, "sites": [["Ba", "4e", 0, 0.2472, 0.25], ["Sr", "4e", 0, 0.5787, 0.25], ["Ta", "4e", 0, 0.9491, 0.25], ["N", "4e", 0, 0.7885, 0.25], ["N", "8f", 0.2099, 0.0374, 0.4932]], "relaxed_in": "r²SCAN", "starting_structure": "a calculated one from the Alexandria database"}, "values": {"infrared_active_lines": 15, "strongest_line_cm-1": null, "as_calculated_for_the_unstable_structure": {"strongest_line_cm-1": 487, "its_intensity_km_per_mol": 1808, "total_intensity_km_per_mol": 8459, "highest_polar_longitudinal_frequency_cm-1": 799, "lines": [{"frequency_cm-1": -71, "symmetry": "Bu (⊥ b)", "relative_intensity": 20, "raman_active": false, "kinetic_energy": "N 63%, Sr 15%"}, {"frequency_cm-1": 46, "symmetry": "Bg", "relative_intensity": null, "raman_active": true, "kinetic_energy": "Ba 81%"}, {"frequency_cm-1": 51, "symmetry": "Bu (⊥ b)", "relative_intensity": 4, "raman_active": false, "kinetic_energy": "Ba 59%, Sr 18%, Ta 16%"}, {"frequency_cm-1": 64, "symmetry": "Bg", "relative_intensity": null, "raman_active": true, "kinetic_energy": "N 34%, Sr 28%, Ta 22%"}, {"frequency_cm-1": 80, "symmetry": "Ag", "relative_intensity": null, "raman_active": true, "kinetic_energy": "Ba 97%"}, {"frequency_cm-1": 85, "symmetry": "Bu (⊥ b)", "relative_intensity": 9, "raman_active": false, "kinetic_energy": "Ba 66%, Ta 24%"}, {"frequency_cm-1": 95, "symmetry": "Bg", "relative_intensity": null, "raman_active": true, "kinetic_energy": "Ba 83%"}, {"frequency_cm-1": 105, "symmetry": "Au (∥ b)", "relative_intensity": 7, "raman_active": false, "kinetic_energy": "Ba 68%, Ta 19%"}, {"frequency_cm-1": 125, "symmetry": "Bg", "relative_intensity": null, "raman_active": true, "kinetic_energy": "Ta 61%, N 24%"}, {"frequency_cm-1": 158, "symmetry": "Ag", "relative_intensity": null, "raman_active": true, "kinetic_energy": "Sr 60%, Ta 35%"}, {"frequency_cm-1": 164, "symmetry": "Bu (⊥ b)", "relative_intensity": 19, "raman_active": false, "kinetic_energy": "Sr 47%, N 40%"}, {"frequency_cm-1": 177, "symmetry": "Bg", "relative_intensity": null, "raman_active": true, "kinetic_energy": "Sr 54%, N 22%, Ta 21%"}, {"frequency_cm-1": 183, "symmetry": "Au (∥ b)", "relative_intensity": 4, "raman_active": false, "kinetic_energy": "Sr 74%, Ta 24%"}, {"frequency_cm-1": 183, "symmetry": "Bu (⊥ b)", "relative_intensity": 61, "raman_active": false, "kinetic_energy": "N 58%, Ta 25%, Sr 17%"}, {"frequency_cm-1": 184, "symmetry": "Bg", "relative_intensity": null, "raman_active": true, "kinetic_energy": "Sr 69%, Ta 16%"}, {"frequency_cm-1": 202, "symmetry": "Bg", "relative_intensity": null, "raman_active": true, "kinetic_energy": "Ta 38%, N 30%, Sr 29%"}, {"frequency_cm-1": 210, "symmetry": "Ag", "relative_intensity": null, "raman_active": true, "kinetic_energy": "Ta 57%, Sr 38%"}, {"frequency_cm-1": 217, "symmetry": "Bu (⊥ b)", "relative_intensity": 19, "raman_active": false, "kinetic_energy": "Sr 56%, N 28%, Ta 15%"}, {"frequency_cm-1": 297, "symmetry": "Bg", "relative_intensity": null, "raman_active": true, "kinetic_energy": "N 64%, Ta 30%"}, {"frequency_cm-1": 322, "symmetry": "Ag", "relative_intensity": null, "raman_active": true, "kinetic_energy": "N 99%"}, {"frequency_cm-1": 325, "symmetry": "Bu (⊥ b)", "relative_intensity": 78, "raman_active": false, "kinetic_energy": "N 93%"}, {"frequency_cm-1": 356, "symmetry": "Bg", "relative_intensity": null, "raman_active": true, "kinetic_energy": "N 96%"}, {"frequency_cm-1": 400, "symmetry": "Bu (⊥ b)", "relative_intensity": 24, "raman_active": false, "kinetic_energy": "N 99%"}, {"frequency_cm-1": 428, "symmetry": "Au (∥ b)", "relative_intensity": 15, "raman_active": false, "kinetic_energy": "N 91%"}, {"frequency_cm-1": 485, "symmetry": "Ag", "relative_intensity": null, "raman_active": true, "kinetic_energy": "N 100%", "motion": "stretches Ta–N"}, {"frequency_cm-1": 487, "symmetry": "Bu (⊥ b)", "relative_intensity": 100, "raman_active": false, "kinetic_energy": "N 85%, Ta 15%", "motion": "stretches Ta–N"}, {"frequency_cm-1": 493, "symmetry": "Au (∥ b)", "relative_intensity": 20, "raman_active": false, "kinetic_energy": "N 96%", "motion": "stretches Ta–N"}, {"frequency_cm-1": 546, "symmetry": "Bg", "relative_intensity": null, "raman_active": true, "kinetic_energy": "N 98%", "motion": "stretches Ta–N"}, {"frequency_cm-1": 610, "symmetry": "Bg", "relative_intensity": null, "raman_active": true, "kinetic_energy": "N 97%", "motion": "stretches Ta–N"}, {"frequency_cm-1": 629, "symmetry": "Au (∥ b)", "relative_intensity": 70, "raman_active": false, "kinetic_energy": "N 95%", "motion": "stretches Ta–N"}, {"frequency_cm-1": 631, "symmetry": "Ag", "relative_intensity": null, "raman_active": true, "kinetic_energy": "N 96%", "motion": "stretches Ta–N"}, {"frequency_cm-1": 761, "symmetry": "Au (∥ b)", "relative_intensity": 18, "raman_active": false, "kinetic_energy": "N 100%", "motion": "stretches Ta–N"}, {"frequency_cm-1": 774, "symmetry": "Ag", "relative_intensity": null, "raman_active": true, "kinetic_energy": "N 99%", "motion": "stretches Ta–N"}]}}, "ground_state": {"method": "r²SCAN", "program": "dft", "energy_above_hull_meV_per_atom": 56, "magnetic_order": "none"}, "notes_on_the_results": {"notes": ["No line or strength counts as a value, since the structure is unstable.", "The Born charges, as means over directions and each element's atoms, are 2.79 for Ba, 2.61 for Sr, 4.42 for Ta and −3.27 for N. A line's dipole needn't follow from the mean Born charges, since their principal values run from 2.21 to 3.29 for Sr, from 2.66 to 6.92 for Ta and from −4.78 to −1.74 for N.", "An imaginary frequency means that in r²SCAN the crystal would distort along that vibration. Moving the atoms along the vibration at 71i cm⁻¹ would lower the space group to Cc."]}, "run_times": {"this_property": ["r²SCAN DFPT Γ-point phonons, permittivity and Born charges with their ground state (12 atoms, 80 k-points, further k-points of its own for the field's response): 38 s on 16 vCPUs (Intel Xeon)."]}}